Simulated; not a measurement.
{"formula": "Na2PbPaCl8", "space_group": "P2/m", "property": "effective masses", "method": {"name": "r²SCAN+rVV10 without spin–orbit coupling or phonons, as the bare bands' conductivity masses, averaged over each edge's carriers at 300 K", "program": "The DFT code and BoltzTraP2 26.3.1"}, "notes": ["A carrier's mass is the harmonic mean over directions.", "The distance to the next band is the least at one k-point, among the states within 0.1 eV of the edge.", "A density-of-states mass is that of one band with both spins which would hold as many carriers.", "The moments are held in their order, which a real crystal may have lost at 300 K. Another order, even of nearly the same energy, can halve or double a heavy mass.", "Values are capped at 50 mₑ. A heavier mass is only rough, and the interpolation's noise can make it far too light.", "In reality an actinide's 5f bands are much changed by spin–orbit coupling and by correlation, which are left out, so the figures for any edge that is made of them are only a rough guide.", "Coordinates of k are in the reciprocal axes of the conventional cell.", "The remaining notes are on the crystal's structure and ground state.", "Few compounds of Pa have been made, so a missing competing phase is likelier than usual.", "A partly filled 5f shell has several states in r²SCAN, and a calculation can end in one that is up to 0.1 eV per atom above the lowest, with another gap and another ranking of the magnetic orders.", "r²SCAN puts the filled 5f levels of protactinium too high and the empty ones too low, so the real gap may be much wider than r²SCAN's, as it was by 1.5 to 2 eV in our tests of three dioxides.", "With spin–orbit coupling a gap in r²SCAN+rVV10 is usually too narrow, so it needn't be nearer the real one than the gap without.", "r²SCAN+rVV10 can choose the wrong magnetic order, or give one to a crystal that really has none."], "caution": "Some of these results are doubtful; see the notes after them.", "values": {"electron_mass_mₑ": 43, "electron_masses_by_direction_mₑ": {"at 18° from the normal to the ab plane": 30, "along b": 35, "at 18° from a": "over 50"}, "electron_density_of_states_mass_mₑ": 12, "effective_density_of_conduction_states_at_300_K_per_cm3": 1.1e+21, "conduction_bottom_at": "zone-boundary point k = (0.5, 0.5, −0.5)", "distance_to_the_next_conduction_band_of_its_spin_eV": 0.0, "distance_to_the_conduction_bottom_of_the_other_spin_eV": 0.3, "hole_mass_mₑ": "over 50", "hole_masses_by_direction_mₑ": {"at 2° from a": "over 50", "at 2° from the normal to the ab plane": "over 50", "along b": "over 50"}, "hole_density_of_states_mass_mₑ": 19, "effective_density_of_valence_states_at_300_K_per_cm3": 2.1e+21, "valence_top_at": "zone-boundary point k = (0, 0.5, 0)", "distance_to_the_next_valence_band_of_its_spin_eV": 1.37, "distance_to_the_valence_top_of_the_other_spin_eV": 1.38}, "structure": {"cell": {"a": 6.245, "b": 8.547, "c": 6.487, "beta": 91.71}, "sites": [["Na", "2i", 0, 0.2394, 0], ["Pb", "1g", 0.5, 0, 0.5], ["Pa", "1h", 0.5, 0.5, 0.5], ["Cl", "2m", 0.2341, 0, 0.1522], ["Cl", "2n", 0.2437, 0.5, 0.1683], ["Cl", "4o", 0.2625, 0.2731, 0.6566]], "relaxed_in": "r²SCAN+rVV10", "starting_structure": "a calculated one from the Alexandria database"}, "ground_state": {"method": "r²SCAN+rVV10", "program": "dft", "energy_above_hull_meV_per_atom": 52, "magnetic_order": "ferromagnetic", "kind_of_order_is_decided_in_this_method": false}, "notes_on_the_results": {"notes": ["Electrons, whose edge lies at the zone-boundary point k = (0.5, 0.5, −0.5): 29.9 mₑ at 18° from the normal to the ab plane, 35.3 along b and 130 at 18° from a, with a harmonic mean of 43.3. Their density-of-states mass, that of one band with both spins which would hold as many carriers as all their valleys do, is 12.3 mₑ. At the edge's own wavevector, the next band of its spin lies 0.11 eV higher. Among the states within 0.1 eV of the edge, that vertical distance falls to zero. The other spin's edge lies about 0.30 eV higher.", "Holes, whose edge lies at the zone-boundary point k = (0, 0.5, 0): 270 mₑ at 2° from a, 1400 at 2° from the normal to the ab plane and 3200 along b, with a harmonic mean of 630. Their density-of-states mass, that of one band with both spins which would hold as many carriers as all their valleys do, is 18.9 mₑ. At the edge's own wavevector, the next band of its spin lies 2.05 eV lower. Among the states within 0.1 eV of the edge, that vertical distance falls to about 1.37 eV. The other spin's edge lies about 1.38 eV lower.", "HSE06 puts the conduction bottom at zone-boundary point k = (0.5, 0, 0), so the electrons' masses may differ from these.", "The gap of these bands, 1.30 eV, is well under HSE06's, 3.38, so their edges may be other states than the real ones, or have other shapes.", "The remaining notes are on the crystal's structure and ground state.", "The ground state's moments on protactinium are the spins alone, without the orbital moments that spin–orbit coupling brings. The real moments on protactinium, and their order, may be quite different, or they may vanish.", "The magnetic order is undecided, since the lowest states are too close to rank with confidence."], "on_the_method": {"known_error": "We have no test on magnets or on bands as narrow as its electrons' and holes', whose masses depend strongly on the functional, and whose real carriers often hop as small polarons."}}, "run_times": {"this_property": ["r²SCAN+rVV10 single point with band energies, 4 runs (12 atoms, 108 k-points, spin-polarised): from 18 s (bands at 52 k-points) to 58 s (bands at 320 k-points) on 16 vCPUs, summing to 2.6 min.", "BoltzTraP2, band interpolation and Boltzmann transport (12 atoms, 10 bands, 179 irreducible k-points): 9 s on 4 vCPUs (Intel Xeon).", "Together these used 42 vCPU-minutes."]}}